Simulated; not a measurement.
{"material": "amorphous SiO₂/largely crystalline HfO₂ with an oxide layer of 75% Ti and 25% Sn", "family": "dipole layers between amorphous silica and largely crystalline hafnia", "design": {"dopant": "Sn", "codopant": "Ti", "share": 75}, "added_cations_1e14_per_cm2": {"Sn": 1.81, "Ti": 5.44}, "method": "Learned potentials made this structure. NEP89 quenched the two films, and PET-MAD relaxed them, and then, with every mass set to 25 u, melted the middle of the stack at 5000 K, held it at 3200 K for 4.5 ps, cooled it to 1400 K in 9 ps and then to 100 K, and relaxed it. r²SCAN at 500 eV (PAW, Γ point, dipole correction) then relaxed it for up to 12 steps, towards 0.12 eV/Å. Atoms tagged 0 stayed where the potentials put them, and those tagged 2 moved as one body. The undoped stacks' and crystalline oxides' values were calculated beforehand in the DFT code, with the same PAW files. A threshold shift is the vacuum step of a blank, which is the same stack with a layer of HfO₂, less this stack's.", "check_against_measurements": "This method missed its check: for six elements, differences between mean shifts were 0.32 V off, where 0.25 was allowed and predicting no change gives 0.44. That supports a large change's direction, and not its size. The other quantities are unchecked. No measured shift was compared for Sn. Measured with Ti alone, in other stacks: about +0.25 V for 1 nm of its oxide (Maeng et al., Applied Physics Letters 96, 082905, 2010).", "limits": "There is no silicon channel, gate metal or fixed charge, and the layer was put at the interface by hand. The potentials have no explicit long-range electrostatics. PET-MAD's energies favour large dipoles more than r²SCAN's do, so it probably exaggerates differences between layers. The slab's free faces can set its gap. The melt's height is fixed by an assumed volume for each oxide, which the added thickness mostly repeats.", "note": "This is one small glass. Its step scatters from glass to glass by 0.6 to 1.2 V, depending on the layer, so only the mean of many is a prediction. A state's shares are as the DFT code divides it among the atoms, and another division would give other shares.", "zero_of_the_shifts": "The blank only adds HfO₂ to HfO₂, which should shift nothing, yet its vacuum step lies 0.26 ± 0.05 V from that of the stack with no layer, for an unknown cause. So the zero of these shifts is unsure by about that much, and those from the blank were mostly more negative than the measured ones. This layer's mean shift is negative from the blank and positive from the stack with no layer, so the calculation doesn't show which way it moves a threshold.", "threshold_shift_of_all_cells_V": {"mean": -0.15, "standard_error": 0.065, "cells": 123, "mean_from_the_stack_with_no_layer": 0.126}, "r2SCAN": {"vacuum_step_hafnia_less_silica_eV": -1.88, "slab_gap_eV": 1.902, "highest_filled_state_shares": {"Si": 0.03, "O": 0.96, "Hf": 0.01, "Ti": 0.0, "Sn": 0.0}, "lowest_empty_state_shares": {"Si": 0.02, "O": 0.5, "Hf": 0.0, "Ti": 0.08, "Sn": 0.39}, "threshold_shift_V": 0.407, "largest_force_left_eV_per_angstrom": 1.228, "dopants": {"Sn": {"effective_coordination_number": 4.32, "oxygen_bond_angstrom": 2.01, "share_of_its_oxygens_on_Si": 0.44, "share_of_its_oxygens_on_Hf": 0.33}, "Ti": {"effective_coordination_number": 4.53, "oxygen_bond_angstrom": 1.896, "share_of_its_oxygens_on_Si": 0.29, "share_of_its_oxygens_on_Hf": 0.58}}, "Si_O_Si_bridges": 41, "oxygens_on_one_Si": 14, "O_O_bonds": 0}, "structure_from_the_learned_potentials": {"cell_angstrom": [10.5, 10.5, 29.0], "elements": "Si Si O O O O O Si O O Si O O O Si O O O Si O O Si Si O O O O Si O O O O Si O Si O Si O Si O O O O O Si O Si Si Si O O Si Si O O O O O O Si O O O O O Si O Si Si O Si O O O O Hf O Hf Hf Hf O O O O O O Hf Hf Hf O O O Hf Hf Hf O O O O O Hf O O O O Hf Hf O O Hf O Hf O O O Hf Hf O O O Hf Hf O O Hf O Hf Hf O Hf O Hf O O O O O O O O O O O O O O Ti O O O Ti O O O O O O O O Ti Ti Ti Sn O O Ti Sn O", "tags": "000111010100000011001001000110110001111011011111100000000101101100010110222122122112112112122112112122221111222212121212121111222122111111112222111111111111111111111111", "positions_angstrom": [[7.484, 8.54, 6.192], [7.099, 0.85, 6.18], [1.597, 6.34, 5.85], [4.038, 1.348, 10.085], [3.61, 2.803, 12.973], [8.882, 7.99, 11.36], [4.735, 9.194, 8.858], [1.605, 8.059, 11.16], [6.748, 2.186, 5.314], [0.511, 9.263, 11.04], [2.865, 2.581, 6.317], [6.34, 3.605, 7.425], [8.898, 7.745, 6.239], [1.711, 3.65, 5.88], [1.023, 4.974, 6.491], [5.766, 0.5, 7.08], [5.299, 4.055, 14.582], [8.719, 6.354, 13.502], [5.43, 6.338, 5.956], [4.28, 2.982, 5.677], [6.204, 2.675, 10.744], [6.027, 9.98, 8.331], [9.657, 0.68, 8.011], [9.949, 2.437, 11.466], [5.428, 6.012, 7.571], [2.886, 7.628, 7.806], [1.308, 4.886, 8.093], [4.266, 4.228, 13.334], [1.191, 6.643, 10.411], [9.919, 5.189, 6.299], [6.517, 0.362, 9.573], [9.992, 2.632, 16.218], [6.574, 5.019, 8.207], [10.076, 2.051, 8.805], [5.82, 3.424, 5.884], [1.706, 2.716, 10.167], [5.584, 1.197, 10.614], [3.219, 5.385, 13.671], [8.711, 7.889, 13.008], [6.456, 7.503, 5.526], [4.043, 3.951, 9.891], [10.203, 4.535, 9.912], [7.07, 8.876, 7.74], [2.094, 7.806, 12.647], [5.456, 4.106, 10.685], [6.454, 5.011, 9.789], [9.621, 2.434, 13.064], [0.369, 1.487, 15.494], [9.43, 9.45, 10.745], [3.097, 2.569, 7.916], [2.08, 8.963, 5.72], [1.762, 10.338, 6.551], [2.645, 7.499, 6.202], [8.332, 1.097, 7.2], [2.472, 10.2, 7.994], [7.482, 9.965, 5.38], [10.321, 6.966, 8.25], [2.791, 8.663, 10.245], [4.007, 6.961, 5.512], [0.519, 5.79, 9.232], [10.411, 0.028, 15.976], [2.395, 1.121, 5.796], [9.387, 10.016, 9.173], [5.22, 4.761, 12.105], [0.201, 0.15, 6.88], [9.241, 6.435, 7.129], [7.943, 5.784, 7.82], [0.094, 2.942, 10.083], [3.154, 8.936, 8.728], [7.271, 8.583, 13.428], [3.179, 2.631, 9.526], [5.884, 4.93, 5.228], [5.609, 4.225, 21.756], [5.611, 7.725, 21.749], [8.136, 0.732, 21.95], [0.206, 7.806, 19.545], [8.134, 7.73, 21.947], [4.352, 0.725, 23.333], [5.496, 0.843, 19.652], [9.602, 4.227, 23.345], [2.882, 7.722, 21.94], [7.054, 2.192, 16.128], [4.04, 3.526, 17.329], [0.362, 0.738, 21.752], [2.045, 0.598, 18.219], [1.528, 6.058, 20.138], [4.354, 4.223, 23.338], [8.094, 9.519, 18.4], [2.739, 6.174, 18.159], [5.642, 2.477, 23.713], [6.338, 6.654, 15.859], [0.358, 4.225, 21.762], [9.602, 7.728, 23.334], [8.065, 5.817, 18.095], [0.308, 4.39, 19.536], [3.203, 2.471, 23.768], [1.7, 7.91, 18.174], [6.754, 2.523, 20.172], [0.394, 9.48, 23.696], [3.501, 6.061, 16.299], [1.771, 9.476, 22.229], [0.36, 7.724, 21.751], [2.886, 0.728, 21.942], [3.204, 9.473, 23.754], [8.982, 3.846, 18.664], [0.504, 0.625, 19.575], [5.421, 4.057, 19.624], [6.727, 5.866, 20.148], [8.453, 5.983, 23.766], [9.606, 0.729, 23.336], [5.613, 0.735, 21.754], [1.767, 2.475, 22.242], [9.577, 9.421, 19.902], [5.642, 9.476, 23.7], [1.042, 2.517, 20.052], [7.018, 5.978, 22.238], [2.742, 7.176, 14.431], [8.134, 4.228, 21.959], [0.667, 6.501, 15.032], [3.204, 5.978, 23.764], [5.556, 7.628, 19.627], [7.021, 9.48, 22.237], [9.429, 0.836, 18.382], [1.424, 4.684, 17.988], [0.135, 8.569, 15.761], [6.782, 9.477, 20.054], [4.351, 7.722, 23.328], [1.766, 5.972, 22.241], [8.455, 9.479, 23.765], [5.195, 4.979, 16.24], [0.393, 5.98, 23.712], [7.018, 2.479, 22.244], [4.242, 9.588, 20.051], [9.611, 8.249, 17.586], [1.643, 9.448, 20.112], [7.161, 7.608, 18.414], [2.033, 8.706, 15.556], [5.723, 0.48, 12.045], [6.846, 9.396, 16.618], [9.555, 6.135, 19.444], [8.455, 2.478, 23.772], [5.642, 5.977, 23.705], [0.394, 2.475, 23.715], [2.883, 4.224, 21.956], [8.551, 10.419, 11.679], [4.383, 1.417, 15.675], [9.719, 5.417, 14.706], [4.548, 8.177, 14.558], [8.862, 5.481, 16.316], [4.198, 7.985, 18.15], [3.31, 1.858, 17.136], [4.481, 0.359, 17.828], [6.255, 0.012, 14.587], [9.772, 8.673, 13.952], [9.802, 3.915, 13.684], [8.151, 1.787, 13.368], [4.273, 5.785, 19.424], [6.454, 4.54, 17.866], [4.254, 2.41, 19.653], [7.262, 0.214, 13.018], [6.036, 0.685, 16.304], [3.128, 9.457, 18.65], [3.219, 1.013, 13.856], [1.962, 1.814, 15.76], [6.966, 0.844, 18.187], [6.211, 8.315, 15.079], [8.475, 2.348, 17.479], [0.244, 1.535, 13.853]]}, "structure_after_r2SCAN": {"cell_angstrom": [10.5, 10.5, 29.0], "elements": "Si Si O O O O O Si O O Si O O O Si O O O Si O O Si Si O O O O Si O O O O Si O Si O Si O Si O O O O O Si O Si Si Si O O Si Si O O O O O O Si O O O O O Si O Si Si O Si O O O O Hf O Hf Hf Hf O O O O O O Hf Hf Hf O O O Hf Hf Hf O O O O O Hf O O O O Hf Hf O O Hf O Hf O O O Hf Hf O O O Hf Hf O O Hf O Hf Hf O Hf O Hf O O O O O O O O O O O O O O Ti O O O Ti O O O O O O O O Ti Ti Ti Sn O O Ti Sn O", "tags": "000111010100000011001001000110110001111011011111100000000101101100010110222122122112112112122112112122221111222212121212121111222122111111112222111111111111111111111111", "positions_angstrom": [[7.484, 8.54, 6.192], [7.099, 0.85, 6.18], [1.597, 6.34, 5.85], [4.054, 1.363, 10.074], [3.18, 3.015, 12.746], [8.812, 8.034, 11.346], [4.735, 9.194, 8.858], [1.535, 8.106, 11.107], [6.748, 2.186, 5.314], [0.444, 9.304, 10.966], [2.865, 2.581, 6.317], [6.34, 3.605, 7.425], [8.898, 7.745, 6.239], [1.711, 3.65, 5.88], [1.023, 4.974, 6.491], [5.766, 0.5, 7.08], [4.826, 3.981, 14.522], [8.601, 6.415, 13.462], [5.43, 6.338, 5.956], [4.28, 2.982, 5.677], [6.192, 2.713, 10.761], [6.027, 9.98, 8.331], [9.657, 0.68, 8.011], [10.052, 2.428, 11.493], [5.428, 6.012, 7.571], [2.886, 7.628, 7.806], [1.308, 4.886, 8.093], [4.025, 4.421, 13.173], [1.158, 6.658, 10.417], [9.919, 5.189, 6.299], [6.538, 0.395, 9.545], [9.444, 2.68, 16.115], [6.574, 5.019, 8.207], [10.076, 2.051, 8.805], [5.82, 3.424, 5.884], [1.722, 2.704, 10.153], [5.603, 1.222, 10.574], [3.007, 5.58, 13.46], [8.608, 7.96, 12.984], [6.456, 7.503, 5.526], [4.025, 3.967, 9.89], [10.214, 4.527, 9.92], [7.07, 8.876, 7.74], [1.923, 7.948, 12.635], [5.44, 4.133, 10.654], [6.452, 5.034, 9.794], [9.683, 2.506, 13.051], [0.026, 1.603, 15.692], [9.364, 9.474, 10.695], [3.097, 2.569, 7.916], [2.08, 8.963, 5.72], [1.762, 10.338, 6.551], [2.645, 7.499, 6.202], [8.332, 1.097, 7.2], [2.472, 10.2, 7.994], [7.482, 9.965, 5.38], [10.321, 6.966, 8.25], [2.763, 8.682, 10.244], [4.007, 6.961, 5.512], [0.514, 5.792, 9.225], [10.236, 0.092, 16.029], [2.395, 1.121, 5.796], [9.322, 10.019, 9.139], [5.172, 4.798, 12.079], [0.201, 0.15, 6.88], [9.241, 6.435, 7.129], [7.943, 5.784, 7.82], [0.122, 2.943, 10.057], [3.154, 8.936, 8.728], [7.167, 8.683, 13.381], [3.189, 2.633, 9.505], [5.884, 4.93, 5.228], [5.2, 4.264, 21.621], [5.202, 7.764, 21.614], [7.728, 0.77, 21.815], [-0.152, 7.848, 19.418], [7.725, 7.768, 21.812], [3.944, 0.764, 23.198], [5.207, 0.806, 19.538], [9.193, 4.266, 23.21], [2.474, 7.761, 21.805], [6.57, 2.339, 16.106], [3.82, 3.688, 17.331], [-0.047, 0.777, 21.616], [1.732, 0.685, 18.209], [1.181, 6.123, 19.967], [3.945, 4.262, 23.203], [7.748, 9.526, 18.284], [2.364, 6.203, 18.016], [5.234, 2.516, 23.578], [6.116, 6.659, 15.688], [-0.051, 4.264, 21.627], [9.194, 7.767, 23.199], [7.774, 5.913, 17.987], [-0.037, 4.435, 19.417], [2.794, 2.51, 23.632], [1.279, 7.93, 17.947], [6.305, 2.557, 19.988], [-0.015, 9.519, 23.561], [3.248, 6.118, 16.176], [1.362, 9.515, 22.094], [-0.048, 7.763, 21.616], [2.478, 0.767, 21.807], [2.795, 9.512, 23.619], [8.624, 3.926, 18.586], [0.113, 0.678, 19.498], [5.06, 4.137, 19.438], [6.325, 5.861, 19.995], [8.044, 6.022, 23.631], [9.197, 0.768, 23.201], [5.204, 0.774, 21.619], [1.358, 2.514, 22.106], [9.2, 9.464, 19.772], [5.233, 9.515, 23.565], [0.702, 2.569, 19.922], [6.61, 6.016, 22.103], [2.574, 7.355, 14.392], [7.725, 4.267, 21.824], [0.506, 6.609, 15.042], [2.795, 6.017, 23.629], [5.174, 7.638, 19.509], [6.612, 9.519, 22.102], [9.091, 0.956, 18.287], [1.08, 4.692, 17.841], [-0.01, 8.607, 15.776], [6.395, 9.528, 19.917], [3.942, 7.761, 23.193], [1.357, 6.011, 22.106], [8.046, 9.518, 23.63], [4.928, 5.043, 16.128], [-0.016, 6.019, 23.577], [6.61, 2.518, 22.108], [3.854, 9.618, 19.942], [9.227, 8.261, 17.47], [1.257, 9.454, 19.954], [6.789, 7.654, 18.322], [1.868, 8.878, 15.482], [5.756, 0.512, 12.001], [6.476, 9.431, 16.514], [9.206, 6.186, 19.363], [8.046, 2.517, 23.637], [5.233, 6.016, 23.57], [-0.014, 2.514, 23.58], [2.474, 4.263, 21.821], [8.506, 10.462, 11.642], [3.885, 1.45, 15.65], [9.581, 5.502, 14.688], [4.378, 8.294, 14.45], [8.658, 5.552, 16.233], [3.81, 8.018, 18.049], [3.085, 2.003, 17.573], [4.194, 0.374, 17.731], [6.109, 0.181, 14.492], [9.623, 8.758, 13.968], [9.866, 3.968, 13.682], [8.318, 1.76, 13.453], [3.89, 5.823, 19.296], [6.183, 4.62, 17.739], [3.799, 2.318, 19.33], [7.252, 0.259, 12.982], [5.692, 0.732, 16.141], [2.756, 9.483, 18.552], [2.505, 2.091, 14.334], [1.545, 2.239, 16.06], [6.657, 0.848, 18.048], [6.032, 8.354, 14.982], [7.992, 2.427, 17.479], [0.406, 1.646, 13.984]]}, "run_times": ["melt and quench of 2 cells with the learned potential PET-MAD, 64 runs (168 atoms): 2,200 to 5,316 s each on 4 vCPUs (AMD EPYC, Intel Xeon).", "r²SCAN relaxation, 128 runs (168 atoms): 105 to 1,274 s each on 16 vCPUs (AMD EPYC, Intel Xeon).", "HSE06 single point, 4 runs (168 atoms): 670 to 1,073 s each on 16 vCPUs (AMD EPYC, Intel Xeon)."]}